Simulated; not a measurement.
{"formula": "SrMgPt", "space_group": "Pnma", "property": "shifts of the vibrations at Γ with pressure", "method": {"name": "harmonic modes at Γ, from force constants by perturbation theory in r²SCAN, in cells with 2% less and more volume, with the shape and atoms relaxed", "program": "The DFT code, with our own scripts for the modes and their slopes", "known_error": "In our only test on a metal, Sb, the slope was nearly twice the measured one, while in 14 insulators without moments, half of 62 measured slopes, all under 10 cm⁻¹ per GPa, were met within 0.4."}, "notes": ["A Grüneisen parameter is −d ln ν/d ln V, and a slope is that times the frequency over the bulk modulus, both at zero pressure and 0 K.", "In our tests, two codes' Grüneisen parameters differed by up to 0.15 for lines above 170 cm⁻¹, and mostly by up to 0.4 for those from 90 to 150, and none under 90 was compared. For a line near 90 cm⁻¹ that pressure softens fast, they were −5.9 and −4.4.", "In our tests on 20 non-magnetic metals in r²SCAN, 1.5 times the k-points along each axis changed the highest line's Grüneisen parameter by 3% or less in 18, and by 10 and 14% in the other two.", "The k-points can move a metal's low modes far: in our tests a denser mesh raised one by half in one metal, and made a large imaginary one real in another.", "The values leave out spin–orbit coupling."], "caution": "Some of these results are doubtful; see the notes after them.", "values": {"highest_mode_slope_cm-1_per_GPa": 6.0, "highest_mode_gruneisen_parameter": 1.39, "least_gruneisen_parameter_of_modes_from_50_cm-1": 1.0, "modes": [{"frequency_cm-1": 55, "symmetry": "Ag", "allowed_in": "Raman", "gruneisen_parameter": 1.3, "slope_cm-1_per_GPa": 1.2, "kinetic_energy_and_motion": "Pt 94%"}, {"frequency_cm-1": 62, "symmetry": "B1u", "allowed_in": "infrared", "gruneisen_parameter": 2.2, "slope_cm-1_per_GPa": 2.5, "kinetic_energy_and_motion": "Pt 81%"}, {"frequency_cm-1": 68, "symmetry": "Au", "allowed_in": "neither Raman nor infrared", "gruneisen_parameter": 1.6, "slope_cm-1_per_GPa": 1.9, "kinetic_energy_and_motion": "Pt 97%"}, {"frequency_cm-1": 69, "symmetry": "B3u", "allowed_in": "infrared", "gruneisen_parameter": 3.2, "slope_cm-1_per_GPa": 4.0, "kinetic_energy_and_motion": "Pt 92%"}, {"frequency_cm-1": 70, "symmetry": "B2g", "allowed_in": "Raman", "gruneisen_parameter": 2.6, "slope_cm-1_per_GPa": 3.3, "kinetic_energy_and_motion": "Pt 94%"}, {"frequency_cm-1": 70, "symmetry": "B3g", "allowed_in": "Raman", "gruneisen_parameter": 1.5, "slope_cm-1_per_GPa": 1.8, "kinetic_energy_and_motion": "Pt 99%"}, {"frequency_cm-1": 71, "symmetry": "Ag", "allowed_in": "Raman", "gruneisen_parameter": 1.1, "slope_cm-1_per_GPa": 1.4, "kinetic_energy_and_motion": "Pt 71%, Sr 28%"}, {"frequency_cm-1": 73, "symmetry": "B1g", "allowed_in": "Raman", "gruneisen_parameter": 1.1, "slope_cm-1_per_GPa": 1.4, "kinetic_energy_and_motion": "Pt 93%"}, {"frequency_cm-1": 86, "symmetry": "B3u", "allowed_in": "infrared", "gruneisen_parameter": 1.6, "slope_cm-1_per_GPa": 2.5, "kinetic_energy_and_motion": "Sr 90%"}, {"frequency_cm-1": 92, "symmetry": "B2g", "allowed_in": "Raman", "gruneisen_parameter": 1.1, "slope_cm-1_per_GPa": 1.9, "kinetic_energy_and_motion": "Pt 98%"}, {"frequency_cm-1": 94, "symmetry": "B1u", "allowed_in": "infrared", "gruneisen_parameter": 2.2, "slope_cm-1_per_GPa": 3.7, "kinetic_energy_and_motion": "Sr 49%, Pt 45%"}, {"frequency_cm-1": 96, "symmetry": "Au", "allowed_in": "neither Raman nor infrared", "gruneisen_parameter": 1.7, "slope_cm-1_per_GPa": 2.9, "kinetic_energy_and_motion": "Sr 99%"}, {"frequency_cm-1": 100, "symmetry": "Ag", "allowed_in": "Raman", "gruneisen_parameter": 1.9, "slope_cm-1_per_GPa": 3.3, "kinetic_energy_and_motion": "Sr 69%, Pt 31%"}, {"frequency_cm-1": 103, "symmetry": "B2u", "allowed_in": "infrared", "gruneisen_parameter": 2.1, "slope_cm-1_per_GPa": 3.9, "kinetic_energy_and_motion": "Sr 64%, Pt 34%"}, {"frequency_cm-1": 105, "symmetry": "B3u", "allowed_in": "infrared", "gruneisen_parameter": 2.2, "slope_cm-1_per_GPa": 4.0, "kinetic_energy_and_motion": "Sr 61%, Pt 38%"}, {"frequency_cm-1": 107, "symmetry": "B1g", "allowed_in": "Raman", "gruneisen_parameter": 1.8, "slope_cm-1_per_GPa": 3.3, "kinetic_energy_and_motion": "Sr 89%"}, {"frequency_cm-1": 112, "symmetry": "B2g", "allowed_in": "Raman", "gruneisen_parameter": 1.7, "slope_cm-1_per_GPa": 3.4, "kinetic_energy_and_motion": "Sr 87%"}, {"frequency_cm-1": 116, "symmetry": "B3g", "allowed_in": "Raman", "gruneisen_parameter": 1.5, "slope_cm-1_per_GPa": 3.1, "kinetic_energy_and_motion": "Sr 100%"}, {"frequency_cm-1": 126, "symmetry": "B1u", "allowed_in": "infrared", "gruneisen_parameter": 1.6, "slope_cm-1_per_GPa": 3.7, "kinetic_energy_and_motion": "Sr 83%"}, {"frequency_cm-1": 129, "symmetry": "Ag", "allowed_in": "Raman", "gruneisen_parameter": 1.3, "slope_cm-1_per_GPa": 3.0, "kinetic_energy_and_motion": "Sr 92%"}, {"frequency_cm-1": 143, "symmetry": "B2g", "allowed_in": "Raman", "gruneisen_parameter": 1.0, "slope_cm-1_per_GPa": 2.6, "kinetic_energy_and_motion": "Sr 96%"}, {"frequency_cm-1": 192, "symmetry": "B3u", "allowed_in": "infrared", "gruneisen_parameter": 1.59, "slope_cm-1_per_GPa": 5.4, "kinetic_energy_and_motion": "Mg 90%"}, {"frequency_cm-1": 200, "symmetry": "B1u", "allowed_in": "infrared", "gruneisen_parameter": 1.7, "slope_cm-1_per_GPa": 6.1, "kinetic_energy_and_motion": "Mg 82%, Sr 18%"}, {"frequency_cm-1": 201, "symmetry": "Au", "allowed_in": "neither Raman nor infrared", "gruneisen_parameter": 1.29, "slope_cm-1_per_GPa": 4.6, "kinetic_energy_and_motion": "Mg 97%"}, {"frequency_cm-1": 210, "symmetry": "Ag", "allowed_in": "Raman", "gruneisen_parameter": 1.81, "slope_cm-1_per_GPa": 6.8, "kinetic_energy_and_motion": "Mg 99%"}, {"frequency_cm-1": 217, "symmetry": "B2u", "allowed_in": "infrared", "gruneisen_parameter": 1.3, "slope_cm-1_per_GPa": 5.0, "kinetic_energy_and_motion": "Mg 90%"}, {"frequency_cm-1": 229, "symmetry": "B2g", "allowed_in": "Raman", "gruneisen_parameter": 1.68, "slope_cm-1_per_GPa": 6.9, "kinetic_energy_and_motion": "Mg 89%"}, {"frequency_cm-1": 237, "symmetry": "B2g", "allowed_in": "Raman", "gruneisen_parameter": 1.06, "slope_cm-1_per_GPa": 4.5, "kinetic_energy_and_motion": "Mg 100%"}, {"frequency_cm-1": 237, "symmetry": "B1g", "allowed_in": "Raman", "gruneisen_parameter": 1.06, "slope_cm-1_per_GPa": 4.5, "kinetic_energy_and_motion": "Mg 96%"}, {"frequency_cm-1": 238, "symmetry": "B1u", "allowed_in": "infrared", "gruneisen_parameter": 1.37, "slope_cm-1_per_GPa": 5.8, "kinetic_energy_and_motion": "Mg 90%"}, {"frequency_cm-1": 239, "symmetry": "B3g", "allowed_in": "Raman", "gruneisen_parameter": 1.11, "slope_cm-1_per_GPa": 4.7, "kinetic_energy_and_motion": "Mg 98%"}, {"frequency_cm-1": 243, "symmetry": "Ag", "allowed_in": "Raman", "gruneisen_parameter": 1.15, "slope_cm-1_per_GPa": 5.0, "kinetic_energy_and_motion": "Mg 94%"}, {"frequency_cm-1": 244, "symmetry": "B3u", "allowed_in": "infrared", "gruneisen_parameter": 1.39, "slope_cm-1_per_GPa": 6.0, "kinetic_energy_and_motion": "Mg 90%"}], "bulk_modulus_GPa": 56, "percent_change_of_axes_for_1_percent_of_volume": {"a": 0.31, "b": 0.23, "c": 0.45}}, "structure": {"cell": {"a": 7.572, "b": 4.431, "c": 8.594}, "sites": [["Sr", "4c", 0.0278, 0.25, 0.1778], ["Mg", "4c", 0.1364, 0.25, 0.5617], ["Pt", "4c", 0.2806, 0.25, 0.8829]], "relaxed_in": "r²SCAN", "starting_structure": "a calculated one from the Materials Project"}, "ground_state": {"method": "r²SCAN", "program": "dft", "energy_above_hull_meV_per_atom": 0, "magnetic_order": "none"}, "notes_on_the_results": {"notes": ["If it's really a metal, free electrons largely hide the infrared lines.", "A separate calculation of its harmonic spectrum, by frozen waves, found no imaginary mode at its own wavevectors."]}, "run_times": {"this_property": ["r²SCAN relaxation in a fixed cell, 6 runs (12 atoms, 320 k-points): from 13 s (1 step) to 25 s (4 steps) on 16 vCPUs (AMD EPYC), summing to 1.9 min.", "r²SCAN DFPT Γ-point phonons with their ground state, 3 runs (12 atoms, 320 k-points): 16 min each on 16 vCPUs (AMD EPYC), summing to 48 min.", "Together these used 13 vCPU-hours."]}}